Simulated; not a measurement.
{"formula": "NiIr2Zn3", "space_group": "Cmmm", "property": "Mössbauer parameters", "of": {"nucleus": "193Ir"}, "method": {"name": "r²SCAN", "program": "dft", "known_error": "These runs use's own PAW data, which differ from the ground state's."}, "notes": ["Spin–orbit coupling is left out, which can move the gradients at and beside Ir. In our tests it moved some heavy elements' by next to nothing, and Bi's in Bi₂Se₃ by over half."], "structure": {"cell": {"a": 4.136, "b": 12.379, "c": 3.04}, "sites": [["Ni", "2a", 0, 0, 0], ["Ir", "4i", 0, 0.3358, 0], ["Zn", "2c", 0.5, 0, 0.5], ["Zn", "4j", 0, 0.1619, 0.5]], "relaxed_in": "r²SCAN", "starting_structure": "a calculated one from the Alexandria database"}, "values": {"sites": {"Ir": {"isomer_shift_mm_per_s": -1.05, "quadrupole_splitting_mm_per_s": 0.11}}}, "ground_state": {"method": "r²SCAN", "program": "dft", "energy_above_hull_meV_per_atom": 26, "magnetic_order": "none"}, "notes_on_the_results": {"notes": ["The parameters are for atoms at rest. Velocities are for the γ ray of 73 keV. The splitting has the sign of eQVzz, for the ground level's tabulated quadrupole moment Q of +751 mb (Stone, IAEA, INDC(NDS)-0833, 2021).", "At Ir, a coarser mesh of k-points changes the quadrupole splitting by 0.03 mm/s.", "So its gradient, in 10²¹ V/m², isn't given as a value: Vzz = +0.62 along b and η = 0.93.", "By Löwdin's projections in the DFT code, Ir's d orbitals hold 8.50 electrons, and dxy + dx²−y² − (dxz + dyz)/2 − dz² is −0.01, with z along the axis of Vzz. These counts move charge from anions to cations, so they compare only between sites with like neighbours, and to about 0.03 electron. A positive imbalance makes Vzz more positive, but uneven p orbitals, which aren't counted, often outweigh it.", "The isomer shift is against Ir metal, from the density at the nucleus by a straight line that is fitted to the measured shifts of 7 sites. So few sites make the known error itself unsure, and five of them are complex ions, which we calculated in salts of our own choice.", "The remaining notes are on the crystal's structure and ground state.", "Spin–orbit coupling takes the ground state's density of states at the Fermi level from 0.40 to 0.49 per eV per atom."]}, "run_times": {"this_property": ["r²SCAN single point with electric field gradients (6 atoms, 5,100 k-points): 41 s on 4 vCPUs (Intel Xeon).", "r²SCAN single point with electric field gradients on a coarser k-mesh as a check (6 atoms, 2,496 k-points): 48 s on 4 vCPUs (Intel Xeon).", "r²SCAN single point (6 atoms, 1,056 k-points): 28 s on 4 vCPUs (AMD EPYC).", "Together these used 7.8 vCPU-minutes."]}}